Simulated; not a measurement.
{"formula": "C9H16DyNaO9", "space_group": "P-1", "property": "orbital make-up of the electronic states", "method": {"name": "r²SCAN+rVV10, with Löwdin's projections of the states", "program": "our DFT code", "known_error": "In our tests on 61 crystals, our DFT code and VASP agreed within 0.05 eV on a centre and 1 point on a share nine times in ten, but another choice of orbitals often changes a share by 10 to 60% of itself, and typically moves a centre by 0.1 eV, or by 0.3 for an early metal's d and 0.7 for a metal's p."}, "notes": ["Our DFT code projects the states on free atoms' orbitals, made orthogonal by Löwdin's method, and our own script averages over energy, so counts and shares are approximate.", "A shell's centre is the mean energy of the middle 80% of its filled states, over all its element's atoms, and its marks are the means around their 10% and 90% points. Its count includes its share of the bonds, so a formally empty shell has one too.", "What a shell has below the lowest energy that is counted, as in the 2s bands of N, O and F, is left out, so its count can be short.", "Energies are from the valence-band top, and states are counted down to −12 eV. A shell may have gaps between its marks, so its centre is a mean and needn't be a level. Weight in a distant band can pull a mark far out, and the centre too.", "The shares of the highest filled and the lowest empty state are means over any states that are degenerate with them. Those within 0.3 eV can differ, since a flatter band nearby can outweigh that state.", "The rest of the states lies in shells that aren't named, such as most elements' outer s, or in no orbital, as between the atoms. Most metals' empty p shells aren't projected on, so their neighbours' counts and shares take in part of that weight.", "The d shell of Dy is wide enough to take in part of the neighbours' states, so its weight in the filled states can be too high.", "The remaining notes are on the crystal's structure and ground state.", "Dy is calculated as trivalent, with its 4f electrons held in the core, so their moment and levels are left out. Its PAW file is pslibrary's, regenerated with an added f projector that was set by agreement with VASP.", "The gap in r²SCAN+rVV10 is usually too narrow, but the 4f levels that are left out, above all Pr's and Tb's, can really lie inside a wide gap, and make the real one narrower still."], "caution": "The crystal's structure or ground state is in some doubt; see the notes after the results.", "structure": {"cell": {"a": 8.928, "b": 9.024, "c": 8.882, "alpha": 108.87, "beta": 97.34, "gamma": 94.34}, "sites": [["Na", "1a", 0, 0, 0], ["Na", "1e", 0.5, 0.5, 0], ["Dy", "2i", 0.1341, 0.3442, 0.945], ["H", "2i", 0.0985, 0.9164, 0.4053], ["H", "2i", 0.066, 0.1114, 0.4172], ["H", "2i", 0.1351, 0.4585, 0.4446], ["H", "2i", 0.1553, 0.0413, 0.7212], ["H", "2i", 0.1665, 1.0004, 0.2681], ["H", "2i", 0.1287, 0.6583, 0.5607], ["H", "2i", 0.2665, 0.6065, 0.4289], ["H", "2i", 0.3122, 0.8211, 0.8017], ["H", "2i", 0.3194, 0.955, -0.0027], ["H", "2i", 0.4445, 0.1578, 0.3132], ["H", "2i", 0.3276, 0.2743, 0.4354], ["H", "2i", 0.4499, 0.8103, 0.9582], ["H", "2i", 0.3762, 0.8786, 0.2501], ["H", "2i", 0.4099, 0.6972, 0.2751], ["H", "2i", 0.5005, 0.6352, 0.5974], ["H", "2i", 0.5504, 0.1214, 0.5581], ["C", "2i", 0.042, 0.5966, 0.3095], ["C", "2i", 0.074, -0.0066, 0.3352], ["C", "2i", 0.1499, 0.5801, 0.4453], ["C", "2i", 0.2212, 0.7174, 0.9597], ["C", "2i", 0.317, 0.297, 0.2026], ["C", "2i", 0.3337, 0.8338, 0.9296], ["C", "2i", 0.3901, 0.1532, 0.7262], ["C", "2i", 0.4034, 0.2732, 0.3478], ["C", "2i", 0.453, 0.8221, 0.3142], ["O", "2i", 0.0717, 0.3314, 0.6656], ["O", "2i", 0.0641, 0.0669, 0.7786], ["O", "2i", 0.0687, 0.538, 0.1648], ["O", "2i", 0.096, 0.7624, -0.0036], ["O", "2i", 0.2028, 0.1981, 0.1207], ["O", "2i", 0.2576, 0.5813, 0.9437], ["O", "2i", 0.3079, 0.0245, 0.6531], ["O", "2i", 0.3508, 0.2651, 0.8385], ["O", "2i", 0.3559, 0.4146, 0.163]], "relaxed_in": "r²SCAN+rVV10", "starting_structure": "a measured one from the Crystallography Open Database"}, "values": {"filled_shells": {"Dy 5d": {"electrons_per_atom": 1.2, "centre_eV": -3.62, "lower_mark_eV": -7.2, "upper_mark_eV": -0.7}, "H 1s": {"electrons_per_atom": 0.6, "centre_eV": -4.41, "lower_mark_eV": -8.4, "upper_mark_eV": -2.2}, "C 2p": {"electrons_per_atom": 2.5, "centre_eV": -4.5, "lower_mark_eV": -6.3, "upper_mark_eV": -2.0}, "O 2p": {"electrons_per_atom": 4.7, "centre_eV": -2.79, "lower_mark_eV": -6.7, "upper_mark_eV": -0.4}}, "shares_within_0.3_eV_of_the_valence_band_top_percent": {"O 2p": 87, "C 2p": 8, "H 1s": 3, "the rest": 2}, "shares_within_0.3_eV_of_the_conduction_band_bottom_percent": {"C 2p": 49, "O 2p": 25, "Dy 5d": 12, "H 1s": 9, "the rest": 5}, "shares_of_the_highest_filled_state_percent": {"O 2p": 88, "C 2p": 6, "H 1s": 3, "the rest": 2}, "shares_of_the_lowest_empty_state_percent": {"C 2p": 48, "O 2p": 24, "Dy 5d": 14, "H 1s": 9, "the rest": 5}}, "ground_state": {"method": "r²SCAN+rVV10", "program": "our DFT code", "energy_above_hull_meV_per_atom": 87, "magnetic_order_without_4f_moments": "none"}, "notes_on_the_results": {"notes": ["The remaining notes are on the crystal's structure and ground state.", "The crystal's relaxation moved far from the starting structure.", "Its volume ends 9% smaller and its cell's c ends 9% shorter than in the measured structure from which it began. The calculation leaves out thermal and zero-point expansion."]}, "run_times": {"this_property": ["Our DFT code, r²SCAN+rVV10 single point with density of states (72 atoms, 3×3×3 k-mesh, 7×7×7 k-mesh for the density of states): 3.3 min on 16 vCPUs (AMD EPYC)."]}}